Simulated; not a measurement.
{"formula": "BaSrMnTe3", "space_group": "Cmcm", "property": "phonon spectrum", "method": {"name": "harmonic phonons by finite displacements in r²SCAN+rVV10", "program": "Our DFT code for the forces and phonopy 4.13 for the interpolation, with our own scripts for the force constants and sums", "known_error": "In our tests of r²SCAN, 11 of 136 crystals with a measured structure had an imaginary mode, and in 7 crystals whose lowest mode was at 20i to 73i cm⁻¹, VASP's lay within 9 cm⁻¹ of it."}, "notes": ["The force constants are from frozen waves at 8 distinct wavevectors, on a superlattice that is at least 9 Å across.", "Its magnetic state has less symmetry than its space group, as has any distortion that comes with it, which can split modes, and where it makes two kinds of one named point, the softer is listed.", "The LO–TO splitting is from Born charges and ε∞ found by perturbation theory in our DFT code with PBEsol+U, on the crystal as relaxed in PBEsol+U, with a U of 3.9 eV on Mn, so the longitudinal modes and the highest frequency are less sure than the rest.", "The optical frequencies at Γ are without the shift of the longitudinal modes.", "The zone's boundary is listed only where a wave doubles the cell.", "The dispersion's lines are in the reciprocal axes of the conventional cell, and run from Γ up to the wave that doubles the primitive cell. A point with * is interpolated, which is least sure for the lowest branches, and can make a real mode imaginary. At ζ = 0 the longitudinal modes have their shift for that direction. On a superlattice under 10 Å across, a low mode with * can be off by half or more, as one was in our test of HfVGe. The moments make some equivalent directions unlike. Each line is only one of those, and its indices don't say which.", "A negative frequency is an imaginary one.", "Wavevectors q are in the reciprocal axes of the conventional cell. After ≡ comes the shortest equivalent one.", "The values leave out spin–orbit coupling.", "The remaining notes are on the crystal's structure and ground state.", "Without a U, the gap in r²SCAN+rVV10 of a compound with moments on an open d shell can be several times too narrow.", "With spin–orbit coupling a gap in r²SCAN+rVV10 is usually too narrow, so it needn't be nearer the real one than the gap without.", "r²SCAN+rVV10 can choose the wrong magnetic order, or give one to a crystal that really has none."], "caution": "Some of these results are doubtful; see the notes after them.", "values": {"has_imaginary_modes": true, "most_imaginary_frequency_cm-1": -21, "most_imaginary_at": "q = (1, 0, 0) ≡ (0, 1, 0)", "highest_frequency_cm-1": 204, "optical_frequencies_at_gamma_cm-1": [26, 33, 44, 46, 53, 70, 70, 72, 75, 78, 79, 84, 85, 85, 89, 96, 98, 106, 107, 112, 112, 121, 122, 124, 126, 148, 149, 154, 155, 188, 194, 197, 200], "highest_longitudinal_frequency_at_gamma_cm-1": 204, "frequencies_at_zone_boundary_cm-1": {"q = (1, 0, 0) ≡ (0, 1, 0)": [-21, 26, 38, 42, 50, 53, 54, 54, 55, 57, 58, 63, 75, 76, 83, 86, 87, 90, 97, 98, 110, 112, 115, 121, 122, 125, 126, 127, 148, 149, 155, 156, 188, 193, 202, 203], "q = (0, 0, 1/2)": [7, 7, 26, 26, 34, 34, 60, 60, 65, 65, 78, 78, 79, 79, 81, 81, 88, 88, 93, 93, 106, 106, 111, 111, 122, 122, 130, 130, 155, 155, 157, 157, 192, 192, 201, 201], "q = (1, 0, 1/2) ≡ (0, 1, 1/2)": [21, 21, 45, 45, 48, 48, 51, 51, 58, 58, 65, 65, 73, 73, 81, 81, 93, 93, 94, 94, 107, 107, 119, 119, 122, 122, 131, 131, 150, 150, 155, 155, 192, 192, 201, 201], "q = (1/2, 1/2, 0)": [35, 41, 47, 48, 55, 59, 61, 63, 68, 72, 74, 77, 78, 79, 86, 86, 90, 96, 102, 108, 111, 112, 116, 120, 120, 124, 127, 128, 136, 150, 161, 172, 178, 181, 192, 199], "q = (1/2, 1/2, 1/2)": [39, 39, 52, 52, 56, 56, 65, 65, 70, 70, 75, 75, 79, 79, 83, 83, 89, 89, 102, 102, 111, 111, 120, 120, 124, 124, 132, 132, 137, 137, 168, 168, 179, 179, 196, 196]}, "dispersion_cm-1": {"(ζ, 0, 0)": {"ζ = 0": [0, 0, 0, 26, 33, 44, 46, 53, 70, 71, 72, 75, 78, 79, 85, 85, 88, 89, 96, 98, 107, 107, 112, 112, 121, 124, 126, 137, 149, 149, 154, 174, 188, 194, 197, 200], "ζ = 1/2*": [35, 41, 49, 51, 55, 56, 60, 61, 63, 74, 77, 78, 79, 79, 85, 86, 90, 96, 102, 108, 110, 112, 116, 120, 120, 124, 127, 128, 136, 150, 161, 172, 178, 181, 192, 199], "ζ = 1": [-21, 26, 38, 42, 50, 53, 54, 54, 55, 57, 58, 63, 75, 76, 83, 86, 87, 90, 97, 98, 110, 112, 115, 121, 122, 125, 126, 127, 148, 149, 155, 156, 188, 193, 202, 203]}, "(0, ζ, 0)": {"ζ = 0": [0, 0, 0, 26, 33, 44, 46, 53, 70, 71, 72, 76, 78, 79, 84, 85, 85, 96, 97, 98, 107, 109, 112, 112, 121, 122, 126, 130, 149, 154, 154, 155, 188, 194, 200, 204], "ζ = 1/2*": [-14, 23, 25, 32, 39, 45, 48, 54, 60, 65, 68, 73, 75, 83, 84, 84, 86, 92, 97, 98, 109, 111, 113, 119, 121, 122, 126, 130, 149, 151, 154, 155, 188, 194, 201, 203], "ζ = 1": [-21, 26, 38, 42, 50, 53, 54, 54, 55, 57, 58, 63, 75, 76, 83, 86, 87, 90, 97, 98, 110, 112, 115, 121, 122, 125, 126, 127, 148, 149, 155, 156, 188, 193, 202, 203]}, "(0, 0, ζ)": {"ζ = 0": [0, 0, 0, 29, 33, 44, 46, 53, 70, 72, 73, 75, 78, 83, 84, 85, 85, 89, 96, 98, 107, 107, 112, 112, 121, 122, 124, 131, 149, 154, 155, 163, 188, 197, 200, 201], "ζ = 1/4*": [-6, 13, 15, 27, 34, 37, 50, 59, 67, 70, 74, 76, 78, 81, 81, 86, 88, 89, 92, 95, 106, 107, 111, 112, 121, 122, 127, 131, 151, 154, 155, 162, 189, 196, 201, 201], "ζ = 7/24*": [-6, 15, 15, 28, 35, 35, 52, 60, 66, 70, 75, 76, 78, 80, 80, 87, 88, 90, 91, 95, 106, 107, 111, 112, 121, 122, 128, 131, 152, 154, 155, 161, 190, 195, 201, 201], "ζ = 1/2": [7, 7, 26, 26, 34, 34, 60, 60, 65, 65, 78, 78, 79, 79, 81, 81, 88, 88, 93, 93, 106, 106, 111, 111, 122, 122, 130, 130, 155, 155, 157, 157, 192, 192, 201, 201]}}, "density_of_states": {"bin_width_cm-1": 20, "percent_of_modes": [1, 7, 13, 16, 17, 12, 13, 5, 5, 9, 1], "percent_imaginary": 0.2}, "mean_frequency_cm-1": null, "zero_point_energy_meV_per_atom": null, "vibrational_entropy_J_per_K_mol_atoms": null, "isochoric_heat_capacity_J_per_K_mol_atoms": null}, "structure": {"cell": {"a": 4.623, "b": 15.006, "c": 12.303}, "sites": [["Ba", "4c", 0, 0.2497, 0.25], ["Sr", "4a", 0, 0, 0], ["Mn", "4c", 0, 0.5342, 0.25], ["Te", "4c", 0, 0.9283, 0.25], ["Te", "8f", 0, 0.3557, 0.5755]], "relaxed_in": "r²SCAN+rVV10", "starting_structure": "a calculated one from the Open Quantum Materials Database"}, "ground_state": {"method": "r²SCAN+rVV10", "program": "our DFT code", "energy_above_hull_meV_per_atom": 28, "magnetic_order": "antiferromagnetic"}, "notes_on_the_results": {"notes": ["There are imaginary modes at 1 of the 8 wavevectors that were calculated. The lowest calculated mode is 21i cm⁻¹ at the zone-boundary point q = (1, 0, 0) ≡ (0, 1, 0). It has 47% of its kinetic energy on Te, 39% on Ba and 11% on Sr, and moves the atoms mostly along c. Ba moves furthest. So the crystal would probably distort at 0 K, unless zero-point motion prevents it. Heat can make such a structure stable, which harmonic phonons can't show.", "The sums over the modes don't count as values, since they need every mode to be real. With every imaginary mode, which is 0.2% of all, taken as a real one of the same size, the sums over the zone give a mean frequency of 102 cm⁻¹, a zero-point energy of 19.0 meV per atom, and at 298 K an entropy of 46.0 and a heat capacity of 24.3 J/(K·mol of atoms).", "The forces are those of its calculated antiferromagnetic order at 0 K.", "The remaining notes are on the crystal's structure and ground state.", "The ground state's band edges weren't searched for again with spin–orbit coupling, so its gap with that may be too wide."]}, "run_times": {"this_property": ["Our DFT code, r²SCAN+rVV10 single point, 97 runs (spin-polarised): from 30 s (24 atoms, 32 k-points) to 78 s (48 atoms, 16 k-points) on 16 vCPUs (AMD EPYC), summing to 91 min.", "Our DFT code, PBEsol+U single point (24 atoms, 12 k-points, spin-polarised): 28 s on 4 vCPUs (AMD EPYC).", "Our DFT code, PBEsol+U single point (24 atoms, 48 k-points, spin-polarised): 17 s on 16 vCPUs (AMD EPYC).", "Our DFT code, PBEsol+U relaxation (24 atoms, 12 k-points, spin-polarised, 7 steps): 33 s on 16 vCPUs (AMD EPYC).", "Our DFT code, PBEsol+U single point with band energies, 2 runs (24 atoms, 48 k-points, spin-polarised): 51 s (bands at 26 k-points) and 78 s (bands at 63 k-points) on 16 vCPUs (AMD EPYC).", "Our DFT code, PBEsol+U DFPT permittivity and Born charges with their ground state (24 atoms, 20 k-points, further k-points of its own for the field's response, spin-polarised): 5.3 min on 16 vCPUs (AMD EPYC).", "phonopy, phonon spectrum and thermal properties from given force constants (12 atoms): 3 s on 4 vCPUs (AMD EPYC).", "phonopy, phonon density of states from given force constants (12 atoms): 3 s on 4 vCPUs (AMD EPYC).", "phonopy, phonon dispersion from given force constants (12 atoms): 2 s on 4 vCPUs (AMD EPYC).", "Together these used 27 vCPU-hours."]}}